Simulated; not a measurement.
{"material": "Ag(111) on BP(110) (zinc blende structure)", "family": "metal films on covalent crystals", "design": {"metal": "Ag(111)", "substrate": "BP(110)"}, "interface": "Ag(111) on BP(110) (zinc blende structure)", "metal_structure": "fcc", "model": "A clean film on a clean face, at 0 K. It is strained to a common cell with at least six of its atoms to a layer, and never to a smaller one or a multiple of that, even where the two lattices match, so it usually meets the face at many different sites. The work of adhesion is the work to part them, or twice the metal's surface energy if that is less. The contact angle follows from it by the Young–Dupré equation.", "method": "r²SCAN+rVV10 with PAW at 450 eV, in the DFT code. The learned potential PET-MAD searched for the face's reconstruction and the film's placing, and DFT relaxed the lowest that it found, with the ceramic's lower half held and the film's outer layers rigid. There is no dipole correction. Each material's crystal and surface energy, and an insulator's band edges, were calculated once beforehand, and aren't among this design's timed runs.", "check_against_measurements": {"summary": "This method failed its check. The work of adhesion was compared with published wetting, mostly read at second hand. Nearly all is of liquid drops, whose works were divided by 0.78, the median ratio of the liquids' measured tensions to the calculated surface energies. On 27 pairs, changes were 0.65 J/m² off, where 0.45 was allowed and predicting none gives 0.61, and the values were 0.7 J/m² too high on average, perhaps because the measured faces were oxidised. Changes of metal on one crystal were 0.44 off, against 0.70, and changes of crystal 0.92, against 0.36. The angle was not scored, and the height and the barrier are unchecked. Only six of the listed crystals were compared, and no film of Sb, Bi or a compound.", "properties": {}}, "work_of_adhesion_J_per_m2": 1.53, "work_to_part_J_per_m2": 1.53, "work_to_part_before_sides_relax_J_per_m2": 2.2, "work_to_part_by_PET_MAD_J_per_m2": 1.12, "given_back_as_sides_relax_J_per_m2": {"film": 0.11, "ceramic": 0.57}, "contact_angle_degrees": 77, "metal_surface_energy_J_per_m2": 1.24, "ceramic_surface_energy_mean_of_both_faces_J_per_m2": 2.31, "first_layer_above_highest_ceramic_atom_angstrom": 2.11, "first_layer_to_nearest_ceramic_atom": {"Ag–B": {"least_angstrom": 2.4, "mean_angstrom": 2.71, "film_atoms": 10, "film_atoms_near_the_least": 7, "near_means_within_angstrom": 0.35}, "Ag–P": {"least_angstrom": 2.41, "mean_angstrom": 2.68, "film_atoms": 10, "film_atoms_near_the_least": 7, "near_means_within_angstrom": 0.35}}, "in_the_top_angstrom_of_a_cell_of_the_bare_face": "1 P and 1 B", "area_angstrom2": 72.6, "film_principal_strains": [0.052, -0.041], "angle_as_laid_between_film_shortest_in_plane_bond_and_face_shortest_repeat_degrees": 17.4, "k_mesh": [4, 3, 1], "electron_barrier_with_HSE06_edges_eV": 1.26, "ceramic_HSE06_gap_on_its_mesh_eV": 1.99, "barrier_range_over_the_middle_atoms_eV": 0.19, "barrier_definition": "The bulk's HSE06 conduction edge, lined up on the electrostatic potential at the slab's middle atoms, less the slab's r²SCAN+rVV10 Fermi level. The range is the span of those atoms' line-ups. That span is between single sites of a thin, relaxed slab, and isn't the mean's error. In 173 test designs the innermost atoms alone moved the mean by at most about 0.25 eV.", "bulk_HSE06_and_r2SCAN_edges_seconds_on_16_CPUs": 7, "structure_relaxed_by_PET_MAD": {"cell_angstrom": [[-6.406, 4.53, 0.0], [-3.203, -9.06, 0.0], [0.0, 0.0, 28.412]], "elements": ["B", "B", "B", "B", "B", "P", "P", "P", "P", "P", "B", "B", "B", "B", "B", "P", "P", "P", "P", "P", "B", "B", "B", "B", "B", "P", "P", "P", "P", "P", "B", "B", "B", "B", "B", "P", "P", "P", "P", "P", "B", "B", "B", "B", "B", "P", "P", "P", "P", "P", "B", "B", "B", "B", "B", "P", "P", "P", "P", "P", "Ag", "Ag", "Ag", "Ag", "Ag", "Ag", "Ag", "Ag", "Ag", "Ag", "Ag", "Ag", "Ag", "Ag", "Ag", "Ag", "Ag", "Ag", "Ag", "Ag", "Ag", "Ag", "Ag", "Ag", "Ag", "Ag", "Ag", "Ag", "Ag", "Ag", "Ag", "Ag", "Ag", "Ag", "Ag", "Ag", "Ag", "Ag", "Ag", "Ag"], "positions_angstrom": [[-4.804, -2.515, 5.973], [-4.804, 2.015, 5.973], [-1.601, -2.515, 5.973], [-4.804, -7.045, 5.973], [-8.008, -2.515, 5.973], [-6.406, -3.459, 5.5], [-6.406, 1.071, 5.5], [-3.203, -3.459, 5.5], [-3.203, 1.071, 5.5], [-3.203, -7.989, 5.5], [-6.406, -4.531, 7.23], [-6.406, -0.001, 7.23], [-3.203, -4.531, 7.23], [-3.203, -0.001, 7.23], [-6.406, 4.529, 7.23], [-4.805, -1.104, 7.231], [-8.008, -5.634, 7.231], [-1.601, -1.104, 7.231], [-4.805, -5.634, 7.231], [-8.008, -1.104, 7.231], [-4.805, -2.265, 8.842], [-4.805, 2.265, 8.842], [-1.602, -2.265, 8.842], [-4.805, -6.795, 8.842], [-8.008, -2.265, 8.842], [-6.406, -3.398, 8.842], [-6.406, 1.132, 8.842], [-3.203, -3.398, 8.842], [-3.203, 1.132, 8.842], [-3.203, -7.928, 8.842], [-6.405, -4.529, 10.448], [-6.409, -0.001, 10.442], [-3.209, -4.532, 10.445], [-3.203, 0.002, 10.45], [0.002, -0.003, 10.45], [-4.807, -1.13, 10.446], [-4.802, 3.398, 10.45], [-1.603, -1.131, 10.447], [-4.806, -5.668, 10.451], [-8.014, -1.138, 10.451], [-4.813, -2.28, 12.029], [-4.801, 2.244, 12.037], [-1.611, -2.294, 12.021], [-4.796, -6.827, 12.043], [-8.015, -2.295, 12.044], [-6.409, -3.382, 12.07], [-6.406, 1.153, 12.055], [-3.216, -3.383, 12.06], [-3.2, 1.137, 12.084], [-3.202, -7.94, 12.085], [-6.406, -4.606, 13.539], [-6.407, -0.07, 13.509], [-3.197, -4.578, 13.554], [-3.21, -0.098, 13.552], [-6.422, 4.454, 13.606], [-4.823, -1.134, 13.651], [-4.795, 3.393, 13.651], [-1.611, -1.173, 13.65], [-4.794, -5.657, 13.636], [-8.011, -1.101, 13.606], [-8.615, 1.266, 15.453], [-5.83, 0.357, 15.794], [-9.26, 4.013, 15.923], [-7.978, -1.525, 15.995], [-11.469, 2.114, 15.765], [-10.207, -3.262, 15.519], [-7.246, -4.167, 15.797], [-10.779, -0.547, 16.007], [-9.575, -5.986, 15.892], [-13.164, -2.444, 15.611], [-9.844, 2.305, 18.147], [-7.011, 1.417, 18.146], [-10.532, 5.042, 18.181], [-9.199, -0.396, 18.262], [-6.315, -1.301, 18.223], [-11.491, -2.244, 18.116], [-8.624, -3.149, 18.168], [-12.11, 0.528, 18.214], [-10.822, -4.93, 18.223], [-7.911, -5.841, 18.177], [-11.108, 3.43, 20.559], [-8.226, 2.524, 20.559], [-5.343, 1.618, 20.559], [-10.468, 0.712, 20.559], [-7.585, -0.194, 20.559], [-12.71, -1.1, 20.559], [-9.827, -2.006, 20.559], [-6.944, -2.912, 20.559], [-12.069, -3.818, 20.559], [-9.186, -4.724, 20.559], [-8.759, 1.014, 22.912], [-5.876, 0.108, 22.912], [-9.4, 3.732, 22.912], [-8.119, -1.704, 22.912], [-11.642, 1.92, 22.912], [-10.361, -3.516, 22.912], [-7.478, -4.422, 22.912], [-11.002, -0.798, 22.912], [-9.72, -6.234, 22.912], [-13.244, -2.61, 22.912]]}, "structure_relaxed_by_DFT": {"cell_angstrom": [[-6.406, 4.53, 0.0], [-3.203, -9.06, 0.0], [0.0, 0.0, 28.412]], "elements": ["B", "B", "B", "B", "B", "P", "P", "P", "P", "P", "B", "B", "B", "B", "B", "P", "P", "P", "P", "P", "B", "B", "B", "B", "B", "P", "P", "P", "P", "P", "B", "B", "B", "B", "B", "P", "P", "P", "P", "P", "B", "B", "B", "B", "B", "P", "P", "P", "P", "P", "B", "B", "B", "B", "B", "P", "P", "P", "P", "P", "Ag", "Ag", "Ag", "Ag", "Ag", "Ag", "Ag", "Ag", "Ag", "Ag", "Ag", "Ag", "Ag", "Ag", "Ag", "Ag", "Ag", "Ag", "Ag", "Ag", "Ag", "Ag", "Ag", "Ag", "Ag", "Ag", "Ag", "Ag", "Ag", "Ag", "Ag", "Ag", "Ag", "Ag", "Ag", "Ag", "Ag", "Ag", "Ag", "Ag"], "positions_angstrom": [[-4.804, -2.515, 5.973], [-4.804, 2.015, 5.973], [-1.601, -2.515, 5.973], [-4.804, -7.045, 5.973], [-8.008, -2.515, 5.973], [-6.406, -3.459, 5.5], [-6.406, 1.071, 5.5], [-3.203, -3.459, 5.5], [-3.203, 1.071, 5.5], [-3.203, -7.989, 5.5], [-6.406, -4.531, 7.23], [-6.406, -0.001, 7.23], [-3.203, -4.531, 7.23], [-3.203, -0.001, 7.23], [-6.406, 4.529, 7.23], [-4.805, -1.104, 7.231], [-8.008, -5.634, 7.231], [-1.601, -1.104, 7.231], [-4.805, -5.634, 7.231], [-8.008, -1.104, 7.231], [-4.805, -2.265, 8.842], [-4.805, 2.265, 8.842], [-1.602, -2.265, 8.842], [-4.805, -6.795, 8.842], [-8.008, -2.265, 8.842], [-6.406, -3.398, 8.842], [-6.406, 1.132, 8.842], [-3.203, -3.398, 8.842], [-3.203, 1.132, 8.842], [-3.203, -7.928, 8.842], [-6.407, -4.53, 10.449], [-6.413, -0.0, 10.445], [-3.211, -4.532, 10.446], [-3.206, 0.004, 10.451], [-0.001, -0.002, 10.451], [-4.809, -1.121, 10.444], [-4.804, 3.404, 10.448], [-1.605, -1.123, 10.444], [-4.807, -5.662, 10.448], [-8.015, -1.13, 10.448], [-4.815, -2.274, 12.016], [-4.804, 2.244, 12.024], [-1.616, -2.284, 12.012], [-4.802, -6.823, 12.026], [-8.019, -2.298, 12.025], [-6.409, -3.376, 12.061], [-6.412, 1.16, 12.051], [-3.217, -3.377, 12.046], [-3.203, 1.141, 12.072], [-3.208, -7.933, 12.074], [-6.405, -4.601, 13.532], [-6.417, -0.078, 13.497], [-3.204, -4.574, 13.541], [-3.214, -0.063, 13.571], [-6.423, 4.455, 13.597], [-4.822, -1.119, 13.623], [-4.798, 3.401, 13.622], [-1.622, -1.156, 13.622], [-4.798, -5.655, 13.604], [-8.019, -1.1, 13.577], [-8.579, 1.288, 15.406], [-5.756, 0.399, 15.76], [-9.23, 4.031, 15.913], [-7.942, -1.483, 15.958], [-11.451, 2.124, 15.727], [-10.163, -3.232, 15.493], [-7.256, -4.127, 15.748], [-10.763, -0.512, 15.959], [-9.548, -5.972, 15.841], [-13.087, -2.418, 15.556], [-9.84, 2.296, 18.084], [-7.009, 1.41, 18.073], [-10.52, 5.048, 18.128], [-9.198, -0.401, 18.191], [-6.298, -1.301, 18.154], [-11.483, -2.239, 18.056], [-8.618, -3.143, 18.102], [-12.118, 0.526, 18.141], [-10.8, -4.931, 18.155], [-7.903, -5.844, 18.105], [-11.11, 3.423, 20.444], [-8.228, 2.517, 20.444], [-5.345, 1.611, 20.444], [-10.47, 0.705, 20.444], [-7.587, -0.201, 20.444], [-12.712, -1.107, 20.444], [-9.829, -2.013, 20.444], [-6.946, -2.919, 20.444], [-12.071, -3.825, 20.444], [-9.188, -4.731, 20.444], [-8.761, 1.007, 22.797], [-5.878, 0.101, 22.797], [-9.402, 3.725, 22.797], [-8.121, -1.711, 22.797], [-11.644, 1.913, 22.797], [-10.363, -3.523, 22.797], [-7.48, -4.429, 22.797], [-11.004, -0.805, 22.797], [-9.722, -6.241, 22.797], [-13.246, -2.617, 22.797]]}, "run_times": ["search of a film's placings with PET-MAD (100 atoms): 48 s on 16 vCPUs (AMD EPYC).", "r²SCAN+rVV10 relaxation of a slab, 5 runs (40 to 100 atoms): 75 to 365 s each on 16 vCPUs (Intel Xeon).", "r²SCAN+rVV10 levels of a slab (100 atoms): 48 s on 16 vCPUs (AMD EPYC)."]}